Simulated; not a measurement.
{"subject": "Diffusion of S in place of Al, with one Al vacancy, along the coincidence interface of Al-terminated θ-CuAl2(001) with O-terminated α-quartz SiO2(0001)", "series": ["Vacancies, alone or with a guest, diffusing along the coincidence interface of Al-terminated θ-CuAl2(001) with O-terminated α-quartz SiO2(0001), in which the moving element changes", "Diffusion of S in place of Al, with one Al vacancy, along interfaces of CuAl2 (θ phase), in which the liner or cap changes"], "method": "Plane-wave PAW r²SCAN, at a cutoff of 540 eV, with no spin–orbit coupling, zero-point energy, tunnelling or entropy. The periodic cell has 175 sites and one defect, 8.5 Å from its images. Its size is fixed, as are the atoms at its second interface, 12.2 Å away through the CuAl2 and 10.4 Å on the other side. The perfect crystal's cell has 96 sites, and meshes that are about as dense. A learned potential proposed the defect's forms and the hops between them, some of several atoms at once, from 4.5 Å into the CuAl2, where heights are negative, to 1.0 Å beyond the interface. The guest wasn't tried on the sites of the SiO2 or inside that, where it may lie lower. An optimiser of ours then relaxed on r²SCAN's forces the forms that might be lowest, and the forms and saddles of the lowest routes, aiming at 0.03 eV/Å, on 4 k-points and with a Gaussian smearing of 0.25 eV. Those runs had no spin. It passed by those of the host's hops that the potential, corrected by the case's DFT results, put about 0.3 eV or more under their route's top. For some lesser hop it found only a path that stays under the route's top, and no saddle. Hops in which atoms pass from site to site in a ring round the cell, or that take an antisite about half its width from the rest of the defect, were left out. Each relaxed hop was traced from end to end, in steps that move no atom by more than about 1 Å, so a short one may have no points but its ends and its top. No frequencies were calculated. Each energy is a single point on 22 k-points, with a search for lower electronic states, extrapolated from a smearing of 0.15 eV. There the program solves a few k-points and interpolates to the rest, and the search's trials take a coarser mesh. The other methods are such single points on r²SCAN's deciding structures, on 22 k-points, scaled to their own volume of CuAl2: PBEsol (510 eV, lengths × 1.0011) and RPBE (510 eV, lengths × 1.0199). Lengths, charges and moments are r²SCAN's. A route is a chain of hops that carries S on without end, at least partly along the named direction, and its migration barrier is its highest point over that defect's lowest form. A guest and its vacancy or extra atom travel together, within about half the cell's width, so routes on which they part are left out. Of the host's atoms only Al was sent from site to site, so forms and routes with antisites weren't sought, though any that turned up count. They could raise or lower the barrier. Each migration barrier counts from the lowest state in its own cell, so where the interface binds the mover it can have a higher one than the crystal and still carry more.", "known_errors": "In random cases without a gap, a second search, twice as hard and on another potential, changed the easiest direction's value by 0.03 eV on average (2% of the mean value), and by over 0.1 eV in 4 of 32, and the other direction's by 0.02 eV on average (1% of the mean value), and by over 0.1 eV in 3 of 32. In tests, mostly of metals' grain boundaries, a new search in a cell of about twice the area changed the easiest direction's value by 0.15 eV on average (8% of the mean value), and by over 0.1 eV in 7 of 12, and the other direction's by 0.13 eV on average (6% of the mean value), and by over 0.1 eV in 3 of 11. One ordered boundary or interface at 0 K isn't a real one, which is more disordered and has many routes. ", "lab_check": "This sort missed its lab check, of activation energies along wires' interfaces. Differences between liners or caps were off by 0.39 eV, or 128% of their measured size. Real liners and caps are often amorphous, and ours are crystals.", "clean_interface": {"method": "r²SCAN", "surface_cells_of_wire_and_partner": [3, 5], "angle_between_their_shortest_lattice_vectors_deg": 15.0, "wire_strain_percent": 0, "partner_principal_strains_percent": [3.5, -0.4], "wire_thickness_A": 12.2, "partner_thickness_A": 10.4, "wire_atoms_in_a_full_layer": 18, "wire_atoms_added_at_the_interface": 0, "wires_outer_layers": [{"atoms": 18, "spacing_from_the_partners_first_layer_A": 1.9}], "pairs_across_the_interface": {"Al-O": {"shortest_A": 1.76, "within_2.24_A": {"pairs_per_nm2": 16.7, "mean_A": 1.89}}, "Al-Si": {"shortest_A": 2.87}, "Cu-O": {"shortest_A": 3.07}, "Cu-Si": {"shortest_A": 4.09}}, "work_of_parting_one_layer_within_the_wire_J_m2": 2.42, "partner": "Every layer of it has distorted, by 0.38 to 1.07 Å.", "found_by": "learned potentials' searches over translations and the number of the wire's formula units, with the lowest forms relaxed in r²SCAN. The orientation and termination were chosen, and the interface was kept sharp."}, "doubts": ["Some of these results are doubtful; see the notes after them."], "in_the_perfect_crystal": [{"defect": "S in place of Al, with one Al vacancy", "searched": {"PET-MAD": {"starts": 122, "forms": 43, "paths": 248}, "r²SCAN": {"forms": 5, "paths": 3, "further_tops_looked_at": 3}}, "forms": [{"form": "A", "S": {"neighbours_A": {"Al": [2.36, 2.37, 2.41], "Cu": [2.44, 2.45]}, "next_atom_beyond_those_A": 3.29, "Voronoi_volume_A3": 17.4, "from_the_nearest_Al_site_A": 1.11}, "emptiest_Al_site_before_it_was_emptied": {"neighbours_A": {"Cu": [2.56, 2.56, 2.56, 2.56], "Al": [2.7, 2.85, 2.85, 3.07, 3.07, 3.07, 3.07, 3.19, 3.19, 3.19, 3.19]}, "next_atom_beyond_those_A": 4.24, "Voronoi_volume_A3": 15.6}, "nearest_atom_to_that_site_now_A": 2.43, "S_to_that_A": 2.43, "over_the_lowest_form_eV": {"r²SCAN": 0.0}}, {"form": "B", "S": {"neighbours_A": {"Al": [2.31, 2.39, 2.68], "Cu": [2.33, 2.56]}, "next_atom_beyond_those_A": 3.1, "Voronoi_volume_A3": 18.2, "from_the_nearest_Al_site_A": 1.2, "Bader_charge_e": -1.41}, "emptiest_Al_site_before_it_was_emptied": {"neighbours_A": {"Cu": [2.56, 2.56, 2.56, 2.56], "Al": [2.7, 2.85, 2.85, 3.07, 3.07, 3.07, 3.07, 3.19, 3.19, 3.19, 3.19]}, "next_atom_beyond_those_A": 4.24, "Voronoi_volume_A3": 15.6}, "nearest_atom_to_that_site_now_A": 1.97, "S_to_that_A": 1.97, "over_the_lowest_form_eV": {"r²SCAN": 0.01}}, {"form": "C", "S": {"neighbours_A": {"Al": [2.29, 2.38, 2.43], "Cu": [2.39]}, "next_atom_beyond_those_A": 2.82, "Voronoi_volume_A3": 17.0, "from_the_nearest_Al_site_A": 1.17, "Bader_charge_e": -1.6}, "emptiest_Al_site_before_it_was_emptied": {"neighbours_A": {"Cu": [2.56, 2.56, 2.56, 2.56], "Al": [2.7, 2.85, 2.85, 3.07, 3.07, 3.07, 3.07, 3.19, 3.19, 3.19, 3.19]}, "next_atom_beyond_those_A": 4.24, "Voronoi_volume_A3": 15.6}, "nearest_atom_to_that_site_now_A": 2.58, "S_to_that_A": 2.87, "over_the_lowest_form_eV": {"r²SCAN": 0.35}}], "main_hops": [{"hop": 1, "between_forms": ["B", "C"], "atoms_that_move_A": [["Al", 2.85], ["S", 0.86]], "S_at_the_top": {"neighbours_A": {"Al": [2.35, 2.36, 2.42, 2.74], "Cu": [2.47, 2.73]}, "next_atom_beyond_those_A": 3.26, "Voronoi_volume_A3": 17.1, "Bader_charge_e": -1.6}, "top_over_its_two_ends_eV": {"r²SCAN": [0.55]}, "top_over_the_lowest_form_eV": {"r²SCAN": 0.9}}], "lowest_route_in_any_direction": {"hops_in_a_repeat": 14, "repeat_A": 4.8, "highest_hop": 1, "migration_barrier_eV": {"r²SCAN": 0.9, "PBEsol": 0.86, "RPBE": 0.8}}}], "at_the_interface": [{"defect": "S in place of Al, with one Al vacancy", "searched": {"PET-MAD": {"starts": 700, "forms": 462, "paths": 1134}, "r²SCAN": {"forms": 74, "paths": 34, "further_tops_looked_at": 46}}, "forms": [{"form": "A", "S": {"height_A": 0.43, "neighbours_A": {"Al": [2.22, 2.25, 2.4]}, "next_atom_beyond_those_A": 2.87, "Voronoi_volume_A3": 18.5, "from_the_nearest_Al_site_A": 1.67}, "emptiest_Al_site_before_it_was_emptied": {"height_A": -1.03, "neighbours_A": {"O": [1.98]}, "next_atom_beyond_those_A": 2.5, "Voronoi_volume_A3": 15.7}, "nearest_atom_to_that_site_now_A": 2.23, "S_to_that_A": 4.63, "host_atoms_well_off_their_sites": 1, "over_the_lowest_form_eV": {"r²SCAN": 0.0}}, {"form": "B", "S": {"height_A": 0.43, "neighbours_A": {"Al": [2.22, 2.25, 2.4]}, "next_atom_beyond_those_A": 2.85, "Voronoi_volume_A3": 18.6, "from_the_nearest_Al_site_A": 1.66}, "emptiest_Al_site_before_it_was_emptied": {"height_A": -1.03, "neighbours_A": {"O": [1.98]}, "next_atom_beyond_those_A": 2.5, "Voronoi_volume_A3": 15.7}, "nearest_atom_to_that_site_now_A": 2.24, "S_to_that_A": 4.65, "host_atoms_well_off_their_sites": 1, "over_the_lowest_form_eV": {"r²SCAN": 0.01}}, {"form": "C", "S": {"height_A": -0.35, "neighbours_A": {"Al": [2.23, 2.35], "Cu": [2.29]}, "next_atom_beyond_those_A": 3.03, "Voronoi_volume_A3": 19.8, "from_the_nearest_Al_site_A": 1.1}, "emptiest_Al_site_before_it_was_emptied": {"height_A": -1.21, "neighbours_A": {"O": [1.86]}, "next_atom_beyond_those_A": 2.31, "Voronoi_volume_A3": 14.5}, "nearest_atom_to_that_site_now_A": 2.27, "S_to_that_A": 3.73, "host_atoms_well_off_their_sites": 3, "over_the_lowest_form_eV": {"r²SCAN": 0.07}}, {"form": "D", "S": {"height_A": -0.76, "neighbours_A": {"Al": [2.18, 2.52], "Cu": [2.21]}, "next_atom_beyond_those_A": 3.15, "Voronoi_volume_A3": 21.7, "from_the_nearest_Al_site_A": 1.35}, "emptiest_Al_site_before_it_was_emptied": {"height_A": -0.7, "neighbours_A": {"O": [1.87, 1.89]}, "next_atom_beyond_those_A": 2.45, "Voronoi_volume_A3": 14.1}, "nearest_atom_to_that_site_now_A": 2.14, "S_to_that_A": 5.22, "host_atoms_well_off_their_sites": 4, "over_the_lowest_form_eV": {"r²SCAN": 0.22}}, {"form": "E", "S": {"height_A": -1.11, "neighbours_A": {"Al": [2.35, 2.42, 2.59], "Cu": [2.41, 2.56]}, "next_atom_beyond_those_A": 3.02, "Voronoi_volume_A3": 17.7, "from_the_nearest_Al_site_A": 0.31}, "emptiest_Al_site_before_it_was_emptied": {"height_A": -1.21, "neighbours_A": {"O": [1.86]}, "next_atom_beyond_those_A": 2.31, "Voronoi_volume_A3": 14.5}, "nearest_atom_to_that_site_now_A": 1.9, "S_to_that_A": 2.48, "host_atoms_well_off_their_sites": 3, "over_the_lowest_form_eV": {"r²SCAN": 0.35}}, {"form": "F", "S": {"height_A": -1.31, "neighbours_A": {"Al": [2.23, 2.35], "Cu": [2.24]}, "next_atom_beyond_those_A": 2.93, "Voronoi_volume_A3": 19.8, "from_the_nearest_Al_site_A": 1.26}, "emptiest_Al_site_before_it_was_emptied": {"height_A": -1.21, "neighbours_A": {"O": [1.86]}, "next_atom_beyond_those_A": 2.31, "Voronoi_volume_A3": 14.5}, "nearest_atom_to_that_site_now_A": 2.1, "S_to_that_A": 5.01, "host_atoms_well_off_their_sites": 3, "over_the_lowest_form_eV": {"r²SCAN": 0.76}}, {"form": "G", "S": {"height_A": -0.98, "neighbours_A": {"Cu": [2.21], "Al": [2.23, 2.37]}, "next_atom_beyond_those_A": 3.21, "Voronoi_volume_A3": 22.2, "from_the_nearest_Al_site_A": 1.38}, "emptiest_Al_site_before_it_was_emptied": {"height_A": -0.87, "neighbours_A": {"O": [1.9]}, "next_atom_beyond_those_A": 2.38, "Voronoi_volume_A3": 16.5}, "nearest_atom_to_that_site_now_A": 1.6, "S_to_that_A": 4.12, "host_atoms_well_off_their_sites": 6, "over_the_lowest_form_eV": {"r²SCAN": 1.0}}], "main_hops": [{"hop": 1, "between_forms": ["F", "E"], "atoms_that_move_A": [["S", 3.91], ["Cu", 0.87]], "S_at_the_top": {"height_A": -1.95, "neighbours_A": {"Al": [2.27, 2.35], "Cu": [2.46]}, "next_atom_beyond_those_A": 2.73, "Voronoi_volume_A3": 17.7}, "top_over_its_two_ends_eV": {"r²SCAN": [0.67, 1.08]}, "top_over_the_lowest_form_eV": {"r²SCAN": 1.42}}, {"hop": 2, "between_forms": ["D", "G"], "atoms_that_move_A": [["Al", 2.62], ["Al", 1.43], ["O", 0.94], ["O", 0.87], ["O", 0.84]], "Al_at_the_top": {"height_A": -1.02, "neighbours_A": {"O": [1.83]}, "next_atom_beyond_those_A": 2.32, "Voronoi_volume_A3": 17.9}, "top": "A saddle that converged only to 0.17 eV/Å.", "top_over_its_two_ends_eV": {"r²SCAN": [1.32, 0.53]}, "top_over_the_lowest_form_eV": {"r²SCAN": 1.53}}], "lowest_route_along_[010]": {"hops_in_a_repeat": 23, "repeat_A": {"[010]": 6.0, "[-100]": 6.0}, "highest_hop": 2, "migration_barrier_eV": {"r²SCAN": 1.53, "PBEsol": 1.48, "RPBE": 0.89}}, "lowest_route_along_[-100]": {"hops_in_a_repeat": 23, "repeat_A": {"[010]": 6.0, "[-100]": 6.0}, "highest_hop": 2, "migration_barrier_eV": {"r²SCAN": 1.53, "PBEsol": 1.48}}}], "result": {"in the perfect crystal": {"migration_barrier_eV": {"r²SCAN": 0.9, "PBEsol": 0.86, "RPBE": 0.8}}, "along [010]": {"migration_barrier_eV": {"r²SCAN": 1.53, "PBEsol": 1.48}}, "along [-100]": {"migration_barrier_eV": {"r²SCAN": 1.53, "PBEsol": 1.48}}, "segregation_energy_eV_negative_if_bound": {"r²SCAN": -2.87, "PBEsol": -2.55, "RPBE": -2.7}, "easiest_top_over_the_lowest_state_in_the_perfect_crystal_eV": {"r²SCAN": -1.34, "PBEsol": -1.06}, "easiest_direction_less_the_perfect_crystal_eV": {"r²SCAN": 0.63, "PBEsol": 0.62}, "with_the_segregation_energy_counted": {"about": "That difference plus the segregation energy is the change in the activation energy of the flux that this defect carries, while it's dilute and in equilibrium with the perfect crystal. A strongly bound one soon fills its sites, and then gains less. Another defect may carry more.", "easiest_direction_less_the_perfect_crystal_eV": {"r²SCAN": -2.24, "PBEsol": -1.93}}, "log10_rates": {"about": "The common logarithm of (kT/h) exp(−E/kT), per second, with that migration barrier as E. The prefactor is assumed, and entropies and correlation are left out, so it may be off by a few powers of ten. It's for a defect that is already there.", "at_100_C": {"easiest direction": {"r²SCAN": -7.8, "PBEsol": -7.1, "RPBE": 0.9, "spread": 8.7}, "perfect crystal": {"r²SCAN": 0.7, "PBEsol": 1.3, "RPBE": 2.1, "spread": 1.4}}, "at_400_C": {"easiest direction": {"r²SCAN": 1.7, "PBEsol": 2.1, "RPBE": 6.5, "spread": 4.8}, "perfect crystal": {"r²SCAN": 6.4, "PBEsol": 6.7, "RPBE": 7.2, "spread": 0.8}}}}, "structures": {"of": "S in place of Al, with one Al vacancy, at the interface, relaxed in r²SCAN", "cell_A": [[6.0007, 6.0007, 0.0], [-12.0015, 6.0007, 0.0], [0.117, 0.6609, 22.6178]], "interface_at_z_A": 11.31, "symbols": "Cu Cu Cu Cu Cu Cu Si Si Si Si Si O O O O O O O O O O Al Al Al Al Al Al Al Al Al Al Al Al Cu Cu Cu Cu Cu Cu Cu Cu Cu Cu Cu Cu Cu Cu Cu Cu Cu Cu Cu Cu Cu Cu Cu Cu O O O O O O O O O O Si Si Si Si Si O O O O O O O O O O Si Si Si Si Si O O O O O O O O O O Si Si Si Si Si O O O O O O O O O O Si Si Si Si Si O O O O O O O O O O Al Al Al Al Al Al Al Al Al Al Al Al Al Al Al Al Al Al Al Al Al Al Al Al Al Al Al Al Al Al Al Al Al Al Al Al Al Al Al Al Al Al Al Al Al Al S", "lowest_form_A": [[-5.81, 2.96, 0.87], [-3.74, 4.12, 1.24], [-5.97, 8.11, 0.37], [-9.64, 8.01, 22.04], [0.27, 1.27, 0.82], [2.13, 6.31, 22.44], [-8.95, 5.58, 20.03], [0.97, 8.28, 19.82], [-7.19, 10.13, 20.23], [-3.84, 6.82, 20.08], [-0.74, 3.49, 20.2], [-2.27, 10.51, 21.09], [2.0, 7.92, 21.02], [-5.87, 10.19, 21.18], [-2.44, 6.66, 20.94], [0.51, 3.32, 21.2], [-0.46, 8.73, 20.32], [-8.46, 9.69, 21.11], [-5.09, 6.61, 21.02], [-2.03, 3.93, 21.16], [-10.15, 6.34, 20.8], [-5.55, 5.51, 0.09], [-1.92, 8.59, 21.19], [-2.03, 5.48, 22.26], [-4.16, 9.25, 1.24], [-5.25, 11.64, 22.08], [-7.88, 6.96, 1.01], [-7.92, 4.22, 0.27], [0.62, 3.66, 0.05], [-0.19, 6.17, 0.82], [4.25, 6.04, 0.82], [3.24, 3.54, 0.2], [-3.19, 2.9, 22.27], [-4.22, 6.77, 1.78], [-2.0, 7.82, 1.11], [-9.86, 5.67, 1.39], [-7.17, 9.74, 1.96], [1.92, 7.08, 1.83], [-1.15, 3.69, 1.76], [-7.1, 3.82, 4.29], [-4.17, 6.78, 4.37], [-7.18, 9.76, 4.4], [-10.21, 6.78, 4.17], [-1.14, 3.84, 4.28], [1.8, 6.84, 4.33], [-4.17, 6.86, 6.79], [-1.11, 9.85, 6.68], [-10.2, 6.75, 6.68], [-7.32, 9.8, 6.83], [1.84, 6.86, 6.78], [-1.12, 3.84, 6.69], [-1.15, 9.92, 9.05], [-4.19, 7.15, 9.19], [-7.28, 9.94, 9.34], [-10.13, 6.36, 9.03], [-1.17, 3.79, 9.06], [1.89, 7.09, 9.24], [-2.72, 9.96, 11.66], [2.42, 5.11, 12.12], [-6.29, 7.4, 12.18], [-2.77, 3.89, 11.8], [-11.48, 6.43, 11.89], [-5.36, 3.59, 11.8], [4.08, 7.11, 11.71], [-5.18, 9.75, 11.79], [-0.04, 4.67, 11.9], [-8.74, 6.88, 11.81], [-4.15, 4.03, 12.74], [-0.77, 0.76, 12.84], [-3.87, 9.66, 12.79], [1.09, 5.2, 12.98], [-7.68, 7.5, 12.94], [-3.84, 10.81, 13.9], [0.74, 6.64, 13.63], [-8.06, 8.99, 13.49], [-4.23, 5.56, 13.26], [-0.49, 2.01, 13.78], [-4.04, 3.0, 13.99], [4.96, 5.42, 13.68], [-3.7, 8.2, 13.43], [1.12, 4.08, 14.15], [-7.83, 6.53, 14.22], [-8.82, 5.5, 14.95], [1.17, 7.78, 14.72], [-7.48, 10.1, 14.53], [-3.85, 6.79, 14.23], [0.02, 3.12, 14.84], [-7.86, 4.35, 15.54], [2.19, 7.02, 15.69], [-6.24, 9.41, 15.32], [-2.49, 6.38, 15.02], [0.71, 2.39, 16.09], [-0.08, 8.41, 15.56], [3.47, 4.64, 15.63], [-5.01, 7.05, 15.33], [-1.25, 4.01, 15.23], [-9.75, 6.22, 16.03], [-0.86, 9.5, 16.47], [2.81, 5.8, 16.55], [-5.66, 8.2, 16.25], [-1.95, 5.23, 16.03], [-10.46, 7.33, 16.97], [-1.86, 8.83, 17.57], [1.63, 5.08, 17.4], [-6.82, 7.46, 17.1], [-3.18, 4.55, 16.82], [-11.52, 6.62, 17.97], [-5.79, 4.5, 17.18], [3.93, 6.55, 17.42], [-4.51, 8.83, 17.22], [-0.85, 5.93, 16.99], [-9.3, 8.08, 17.81], [-4.35, 4.63, 17.92], [5.0, 6.77, 18.6], [-3.31, 9.2, 18.22], [0.29, 5.68, 18.11], [-7.79, 7.82, 18.35], [-3.4, 10.73, 18.71], [0.77, 7.04, 18.8], [-7.09, 9.14, 18.96], [-4.08, 6.05, 18.68], [-1.14, 2.2, 19.33], [-4.25, 3.45, 19.0], [4.68, 5.65, 19.71], [-3.43, 8.38, 19.66], [-0.39, 4.69, 19.18], [-7.86, 6.66, 19.48], [-2.99, 8.64, 3.35], [-5.18, 4.82, 3.14], [-0.23, 7.8, 3.14], [-8.09, 5.82, 3.32], [2.71, 2.94, 3.23], [-5.06, 10.57, 3.36], [-6.14, 7.76, 3.11], [3.77, 5.74, 3.35], [-3.19, 2.9, 3.29], [0.82, 4.88, 3.04], [-0.28, 1.75, 3.16], [-2.25, 5.72, 2.9], [-6.21, 5.89, 5.53], [-2.05, 7.7, 5.62], [-3.16, 4.82, 5.52], [-5.17, 8.83, 5.6], [-6.26, 11.87, 5.49], [-8.21, 7.76, 5.54], [-3.21, 10.72, 5.51], [0.89, 2.81, 5.49], [-0.19, 5.85, 5.5], [-2.11, 1.79, 5.57], [2.69, 4.74, 5.63], [-5.08, 2.92, 5.52], [-3.16, 8.96, 7.78], [-5.19, 5.0, 8.06], [-0.2, 7.83, 7.9], [-8.04, 5.89, 7.79], [-9.19, 8.62, 8.16], [-5.3, 10.71, 7.79], [-6.27, 7.9, 8.07], [3.87, 5.95, 7.94], [-3.24, 3.01, 7.82], [0.88, 4.87, 8.0], [-0.09, 1.8, 7.97], [-2.19, 5.85, 8.05], [-2.57, 8.5, 10.38], [-1.58, 5.08, 11.02], [-5.6, 11.12, 10.58], [-5.7, 8.25, 10.77], [-8.43, 5.43, 10.55], [-10.25, 7.55, 11.04], [0.81, 3.78, 10.46], [-2.5, 2.45, 10.57], [3.3, 5.62, 10.69], [0.25, 8.47, 10.54], [-1.39, 7.2, 11.74]], "top_of_the_easiest_route_A": [[-5.81, 2.96, 0.87], [-3.74, 4.12, 1.24], [-5.97, 8.11, 0.37], [-9.64, 8.01, 22.04], [0.27, 1.27, 0.82], [2.13, 6.31, 22.44], [-8.95, 5.58, 20.03], [0.97, 8.28, 19.82], [-7.19, 10.13, 20.23], [-3.84, 6.82, 20.08], [-0.74, 3.49, 20.2], [-2.27, 10.51, 21.09], [2.0, 7.92, 21.02], [-5.87, 10.19, 21.18], [-2.44, 6.66, 20.94], [0.51, 3.32, 21.2], [-0.46, 8.73, 20.32], [-8.46, 9.69, 21.11], [-5.09, 6.61, 21.02], [-2.03, 3.93, 21.16], [-10.15, 6.34, 20.8], [-5.55, 5.51, 0.09], [-1.92, 8.59, 21.19], [-2.03, 5.48, 22.26], [-4.16, 9.25, 1.24], [-5.25, 11.64, 22.08], [-7.88, 6.96, 1.01], [-7.92, 4.22, 0.27], [0.62, 3.66, 0.05], [-0.19, 6.17, 0.82], [4.25, 6.04, 0.82], [3.24, 3.54, 0.2], [-3.19, 2.9, 22.27], [-4.2, 6.73, 1.76], [-2.01, 7.81, 1.09], [-9.88, 5.69, 1.42], [-7.19, 9.66, 1.95], [1.93, 7.06, 1.8], [-1.16, 3.62, 1.75], [-7.14, 3.68, 4.22], [-4.2, 6.63, 4.36], [-7.2, 9.64, 4.38], [-10.24, 6.67, 4.08], [-1.16, 3.73, 4.3], [1.8, 6.75, 4.27], [-4.23, 6.64, 6.82], [-1.22, 9.64, 6.6], [-10.22, 6.65, 6.58], [-7.25, 9.65, 6.78], [1.84, 6.76, 6.7], [-1.14, 3.72, 6.73], [-1.31, 9.53, 8.95], [-4.62, 6.78, 9.26], [-7.28, 9.56, 9.26], [-10.09, 6.57, 8.99], [-0.99, 3.6, 9.13], [2.07, 6.82, 9.18], [-1.75, 9.91, 12.42], [1.76, 5.45, 11.94], [-6.18, 8.05, 12.41], [-2.83, 3.54, 11.84], [-11.07, 7.06, 12.26], [-5.26, 3.86, 11.45], [4.42, 6.88, 11.58], [-4.17, 9.65, 11.36], [-0.82, 5.19, 12.42], [-8.57, 7.67, 11.58], [-4.17, 4.03, 12.67], [-0.5, 0.82, 12.89], [-3.26, 9.56, 12.78], [0.62, 5.35, 13.07], [-7.7, 7.9, 12.94], [-3.77, 10.65, 13.85], [0.48, 6.68, 13.97], [-8.19, 9.25, 13.68], [-4.22, 5.54, 13.21], [-0.85, 1.99, 13.94], [-4.39, 3.04, 13.89], [5.31, 5.39, 13.58], [-3.42, 8.06, 13.32], [0.92, 4.04, 13.99], [-7.98, 6.67, 13.95], [-8.86, 5.61, 14.8], [0.98, 7.91, 14.85], [-7.42, 10.34, 14.58], [-3.84, 6.79, 14.2], [-0.11, 3.13, 14.83], [-7.82, 4.69, 15.6], [2.11, 7.37, 15.84], [-6.32, 9.55, 15.49], [-2.59, 6.37, 15.1], [0.69, 2.49, 16.07], [-0.22, 8.59, 15.67], [3.51, 5.09, 15.5], [-5.07, 7.2, 15.18], [-1.3, 4.06, 15.35], [-9.87, 6.32, 15.84], [-0.95, 9.73, 16.54], [2.74, 6.06, 16.54], [-5.7, 8.26, 16.23], [-2.02, 5.25, 16.11], [-10.5, 7.36, 16.88], [-1.95, 8.99, 17.58], [1.56, 5.19, 17.26], [-6.85, 7.46, 17.06], [-3.26, 4.52, 16.84], [-11.57, 6.64, 17.86], [-5.86, 4.63, 17.32], [3.82, 6.7, 17.53], [-4.56, 8.79, 17.26], [-0.97, 6.0, 17.09], [-9.32, 8.04, 17.77], [-4.39, 4.65, 17.97], [5.0, 6.78, 18.6], [-3.39, 9.24, 18.25], [0.26, 5.7, 18.1], [-7.81, 7.8, 18.32], [-3.52, 10.76, 18.75], [0.77, 7.02, 18.83], [-7.12, 9.11, 18.97], [-4.05, 6.07, 18.69], [-1.11, 2.17, 19.39], [-4.26, 3.46, 19.02], [4.71, 5.63, 19.67], [-3.44, 8.4, 19.69], [-0.35, 4.65, 19.16], [-7.86, 6.63, 19.44], [-3.06, 8.51, 3.35], [-5.24, 4.74, 3.08], [-0.23, 7.69, 3.1], [-8.1, 5.71, 3.28], [2.69, 2.82, 3.14], [-5.1, 10.47, 3.35], [-6.14, 7.66, 3.08], [3.75, 5.63, 3.32], [-3.22, 2.86, 3.28], [0.8, 4.79, 3.02], [-0.35, 1.63, 3.13], [-2.25, 5.64, 2.9], [-6.25, 5.73, 5.47], [-2.14, 7.5, 5.62], [-3.18, 4.68, 5.54], [-5.18, 8.68, 5.56], [-6.27, 11.74, 5.49], [-8.21, 7.62, 5.46], [-3.28, 10.57, 5.44], [0.86, 2.69, 5.42], [-0.2, 5.74, 5.45], [-2.12, 1.68, 5.52], [2.66, 4.6, 5.55], [-5.11, 2.8, 5.49], [-3.38, 8.76, 7.75], [-5.28, 4.64, 7.84], [-0.29, 7.53, 7.74], [-8.13, 5.71, 7.59], [-9.31, 8.67, 7.94], [-5.39, 10.76, 7.98], [-6.34, 7.67, 7.92], [3.85, 5.78, 7.71], [-3.18, 2.87, 7.86], [0.83, 4.81, 7.9], [-0.11, 1.63, 7.94], [-2.26, 5.72, 8.21], [-6.9, 4.58, 11.07], [-1.7, 4.76, 11.05], [-5.61, 8.62, 10.85], [-3.43, 10.43, 9.85], [-7.86, 6.84, 10.08], [-10.28, 7.95, 10.99], [1.65, 4.5, 10.46], [-2.39, 2.22, 10.59], [4.3, 5.59, 10.29], [0.83, 8.83, 9.88], [-2.75, 6.6, 10.38]]}, "notes_on_the_results": {"doubts": ["For S in place of Al, with one Al vacancy, at the interface: in this narrow cell it can travel through its periodic image, by a closed row of displaced atoms or by leaving a part of itself behind, which is no lone defect's route. Such forms, and the hops whose proposed paths do so, were set aside. ", "For S in place of Al, with one Al vacancy, at the interface: its highest hop along [010] moves 5 atoms at once, by 6.7 Å in all, in a cell only 8.5 Å wide, so its barrier may depend on that width.", "For S in place of Al, with one Al vacancy, at the interface: its highest hop along [-100] moves 5 atoms at once, by 6.7 Å in all, in a cell only 8.5 Å wide, so its barrier may depend on that width."]}, "run_times": ["search for forms and paths on the learned potential PET-MAD, 2 runs (174 atoms): 2,787 to 9,741 s each on 16 vCPUs (Intel Xeon).", "force constants on the learned potential PET-MAD, from which DFT's optimiser starts, 28 runs (174 atoms): 47 to 856 s each on 8 vCPUs (AMD EPYC, AMD EPYC 9755, Intel Xeon).", "r²SCAN relaxations of forms, paths and saddles in the DFT code, 33 runs (174 atoms): 10 to 327 s each on one H100.", "search for forms and paths on the learned potential PET-MAD, 31 runs (95 to 174 atoms): 3 to 3,526 s each on 8 vCPUs (AMD EPYC, Intel Xeon).", "r²SCAN single point, with a search for lower electronic states, in the DFT code, 16 runs (174 atoms): 37 to 61 s each on one H100.", "PBEsol stresses of the perfect crystal, for its lattice, in the DFT code (6 atoms): 51 s on 16 vCPUs (AMD EPYC).", "PBEsol single point, with a search for lower electronic states, in the DFT code, 11 runs (174 atoms): 22 to 27 s each on one H100.", "RPBE stresses of the perfect crystal, for its lattice, in the DFT code (6 atoms): 49 s on 16 vCPUs (AMD EPYC).", "RPBE single point, with a search for lower electronic states, in the DFT code, 11 runs (174 atoms): 23 to 29 s each on one H100.", "r²SCAN single point, with a search for lower electronic states, in the DFT code (175 atoms): 35 s on one H200.", "PBEsol single point, with a search for lower electronic states, in the DFT code (175 atoms): 23 s on one H200.", "RPBE single point, with a search for lower electronic states, in the DFT code (175 atoms): 29 s on one H200.", "r²SCAN relaxations of forms, paths and saddles in the DFT code, 8 runs (95 atoms): 172 to 612 s each on 8 vCPUs (AMD EPYC 9755, Intel Xeon).", "r²SCAN single point, with a search for lower electronic states, in the DFT code, 5 runs (95 to 96 atoms): 425 to 567 s each on 8 vCPUs (AMD EPYC, AMD EPYC 9755).", "PBEsol single point, with a search for lower electronic states, in the DFT code, 4 runs (95 to 96 atoms): 207 to 347 s each on 8 vCPUs (AMD EPYC 9755, Intel Xeon).", "RPBE single point, with a search for lower electronic states, in the DFT code, 4 runs (95 to 96 atoms): 204 to 378 s each on 8 vCPUs (AMD EPYC 9755, Intel Xeon)."]}